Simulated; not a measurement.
{"series": "On BaF₂(111), one Ba atom takes one Me₂amd after another", "what_changes": "their number", "about": "These values are gathered from the members' own records, and the series may have further members that aren't given here. A pair of members is compared in the methods that have both. The methods disagree on it if two put it in opposite orders, each by more than any stated margin, and it's otherwise too close to tell if one is within that margin. Signs are counted likewise. A percentage is null where the mean size is within the margin. Agreement between methods doesn't show that they're right.", "quantities": [{"quantity": "the energy to take up the last ligand from its acid, in eV", "methods_and_checks": ["A model of a step in thermal atomic layer etching. Materials and reagents are varied systematically, so this pair needn't be a known or workable etch. Each value is the energy of its equation's right side less the left, so a large positive one is a very unfavourable step. What isn't in square brackets is a gas. Each gas is the one written molecule, though some would condense or form dimers, as those of Al and Ga do strongly. Plane-wave PAW DFT, with no zero-point terms. Learned potentials proposed the structures, r²SCAN+rVV10 converged them, and any other method is a single point on those. RPBE has no dispersion term, so can put a state that dispersion binds, as it does a large adsorbed molecule, far too high. This sort missed our check against the temperatures at which chlorosilanes and TiCl₄ begin to etch fluoride powders, which tests only an order. Over 17 cases, the energy of an atom's whole removal from one flat face in r²SCAN+rVV10 put 28 of 38 like pairs (74%) in the measured order, where the mark was 75% and chance gives 50%. Those cases rest on seven slabs, and no other ligand or sort of surface was tested. With two or more ligands on the atom, one search alone can miss a far lower form. "], "members": [{"member": "1", "note": "[surface] + H(Me₂amd) → [Ba with 1 Me₂amd] + HF. Me₂amd is N,N'-dimethylacetamidinate.", "r²SCAN+rVV10": 1.31, "HSE06-D3(BJ)": 1.15, "rev-vdW-DF2": 1.36, "RPBE": 2.02, "ωB97M-V": 1.3}, {"member": "2", "note": "[Ba with 1 Me₂amd] + H(Me₂amd) → [Ba with 2 Me₂amd] + HF. Me₂amd is N,N'-dimethylacetamidinate.", "r²SCAN+rVV10": 1.17, "HSE06-D3(BJ)": 1.03, "rev-vdW-DF2": 1.21, "RPBE": 2.05, "ωB97M-V": 1.13}], "agreement": {"margin": 0.03, "all methods but RPBE": {"on_each_member's_sign": {"agree": 2, "disagree": 0}, "on_each_pair's_order": {"agree": 1, "disagree": 0}}, "all methods": {"on_each_member's_sign": {"agree": 2, "disagree": 0}, "on_each_pair's_order": {"agree": 0, "disagree": 0, "too_close_to_tell": 1}}, "HSE06-D3(BJ) against r²SCAN+rVV10": {"on_each_member's_sign": {"agree": 2, "disagree": 0}, "on_each_pair's_order": {"agree": 1, "disagree": 0}, "mean_difference": -0.15, "mean_absolute_difference_as_percent_of_the_mean_size": 12.1, "mean_absolute_difference_in_changes_between_members_as_percent_of_their_mean_size": 14.3}, "rev-vdW-DF2 against r²SCAN+rVV10": {"on_each_member's_sign": {"agree": 2, "disagree": 0}, "on_each_pair's_order": {"agree": 1, "disagree": 0}, "mean_difference": 0.045, "mean_absolute_difference_as_percent_of_the_mean_size": 3.6, "mean_absolute_difference_in_changes_between_members_as_percent_of_their_mean_size": 7.1}, "ωB97M-V against r²SCAN+rVV10": {"on_each_member's_sign": {"agree": 2, "disagree": 0}, "on_each_pair's_order": {"agree": 1, "disagree": 0}, "mean_difference": -0.025, "mean_absolute_difference_as_percent_of_the_mean_size": 2.0, "mean_absolute_difference_in_changes_between_members_as_percent_of_their_mean_size": 21.4}, "RPBE against r²SCAN+rVV10": {"on_each_member's_sign": {"agree": 2, "disagree": 0}, "on_each_pair's_order": {"agree": 0, "disagree": 0, "too_close_to_tell": 1}, "mean_difference": 0.795, "mean_absolute_difference_as_percent_of_the_mean_size": 64.1, "mean_absolute_difference_in_changes_between_members_as_percent_of_their_mean_size": 121.4}}}, {"quantity": "the energy for the atom to leave with its ligands, in eV", "methods_and_checks": ["A model of a step in thermal atomic layer etching. Materials and reagents are varied systematically, so this pair needn't be a known or workable etch. Each value is the energy of its equation's right side less the left, so a large positive one is a very unfavourable step. What isn't in square brackets is a gas. Each gas is the one written molecule, though some would condense or form dimers, as those of Al and Ga do strongly. Plane-wave PAW DFT, with no zero-point terms. Learned potentials proposed the structures, r²SCAN+rVV10 converged them, and any other method is a single point on those. RPBE has no dispersion term, so can put a state that dispersion binds, as it does a large adsorbed molecule, far too high. This sort missed our check against the temperatures at which chlorosilanes and TiCl₄ begin to etch fluoride powders, which tests only an order. Over 17 cases, the energy of an atom's whole removal from one flat face in r²SCAN+rVV10 put 28 of 38 like pairs (74%) in the measured order, where the mark was 75% and chance gives 50%. Those cases rest on seven slabs, and no other ligand or sort of surface was tested. With two or more ligands on the atom, one search alone can miss a far lower form. "], "members": [{"member": "1", "note": "[Ba with 1 Me₂amd] → [vacancy] + BaF(Me₂amd).", "r²SCAN+rVV10": 5.32, "HSE06-D3(BJ)": 5.3, "rev-vdW-DF2": 4.78, "RPBE": 3.03, "ωB97M-V": 5.51}, {"member": "2", "note": "[Ba with 2 Me₂amd] → [vacancy] + Ba(Me₂amd)₂.", "r²SCAN+rVV10": 4.91, "HSE06-D3(BJ)": 4.97, "rev-vdW-DF2": 4.36, "RPBE": 1.88, "ωB97M-V": 5.09}], "agreement": {"margin": 0.03, "all methods but RPBE": {"on_each_member's_sign": {"agree": 2, "disagree": 0}, "on_each_pair's_order": {"agree": 1, "disagree": 0}}, "all methods": {"on_each_member's_sign": {"agree": 2, "disagree": 0}, "on_each_pair's_order": {"agree": 1, "disagree": 0}}, "HSE06-D3(BJ) against r²SCAN+rVV10": {"on_each_member's_sign": {"agree": 2, "disagree": 0}, "on_each_pair's_order": {"agree": 1, "disagree": 0}, "mean_difference": 0.02, "mean_absolute_difference_as_percent_of_the_mean_size": 0.8, "mean_absolute_difference_in_changes_between_members_as_percent_of_their_mean_size": 19.5}, "rev-vdW-DF2 against r²SCAN+rVV10": {"on_each_member's_sign": {"agree": 2, "disagree": 0}, "on_each_pair's_order": {"agree": 1, "disagree": 0}, "mean_difference": -0.545, "mean_absolute_difference_as_percent_of_the_mean_size": 10.7, "mean_absolute_difference_in_changes_between_members_as_percent_of_their_mean_size": 2.4}, "ωB97M-V against r²SCAN+rVV10": {"on_each_member's_sign": {"agree": 2, "disagree": 0}, "on_each_pair's_order": {"agree": 1, "disagree": 0}, "mean_difference": 0.185, "mean_absolute_difference_as_percent_of_the_mean_size": 3.6, "mean_absolute_difference_in_changes_between_members_as_percent_of_their_mean_size": 2.4}, "RPBE against r²SCAN+rVV10": {"on_each_member's_sign": {"agree": 2, "disagree": 0}, "on_each_pair's_order": {"agree": 1, "disagree": 0}, "mean_difference": -2.66, "mean_absolute_difference_as_percent_of_the_mean_size": 52.0, "mean_absolute_difference_in_changes_between_members_as_percent_of_their_mean_size": 180.5}}}, {"quantity": "the energy of the whole removal from this site, in eV", "methods_and_checks": ["A model of a step in thermal atomic layer etching. Materials and reagents are varied systematically, so this pair needn't be a known or workable etch. Each value is the energy of its equation's right side less the left, so a large positive one is a very unfavourable step. What isn't in square brackets is a gas. Each gas is the one written molecule, though some would condense or form dimers, as those of Al and Ga do strongly. Plane-wave PAW DFT, with no zero-point terms. Learned potentials proposed the structures, r²SCAN+rVV10 converged them, and any other method is a single point on those. RPBE has no dispersion term, so can put a state that dispersion binds, as it does a large adsorbed molecule, far too high. This sort missed our check against the temperatures at which chlorosilanes and TiCl₄ begin to etch fluoride powders, which tests only an order. Over 17 cases, the energy of an atom's whole removal from one flat face in r²SCAN+rVV10 put 28 of 38 like pairs (74%) in the measured order, where the mark was 75% and chance gives 50%. Those cases rest on seven slabs, and no other ligand or sort of surface was tested. With two or more ligands on the atom, one search alone can miss a far lower form. "], "members": [{"member": "1", "note": "[surface] + H(Me₂amd) → [vacancy] + BaF(Me₂amd) + HF.", "r²SCAN+rVV10": 6.63, "HSE06-D3(BJ)": 6.44, "rev-vdW-DF2": 6.14, "RPBE": 5.05, "ωB97M-V": 6.8}, {"member": "2", "note": "[surface] + 2 H(Me₂amd) → [vacancy] + Ba(Me₂amd)₂ + 2 HF.", "r²SCAN+rVV10": 7.39, "HSE06-D3(BJ)": 7.14, "rev-vdW-DF2": 6.94, "RPBE": 5.96, "ωB97M-V": 7.52}], "agreement": {"margin": 0.03, "all methods but RPBE": {"on_each_member's_sign": {"agree": 2, "disagree": 0}, "on_each_pair's_order": {"agree": 1, "disagree": 0}}, "all methods": {"on_each_member's_sign": {"agree": 2, "disagree": 0}, "on_each_pair's_order": {"agree": 1, "disagree": 0}}, "HSE06-D3(BJ) against r²SCAN+rVV10": {"on_each_member's_sign": {"agree": 2, "disagree": 0}, "on_each_pair's_order": {"agree": 1, "disagree": 0}, "mean_difference": -0.22, "mean_absolute_difference_as_percent_of_the_mean_size": 3.1, "mean_absolute_difference_in_changes_between_members_as_percent_of_their_mean_size": 7.9}, "rev-vdW-DF2 against r²SCAN+rVV10": {"on_each_member's_sign": {"agree": 2, "disagree": 0}, "on_each_pair's_order": {"agree": 1, "disagree": 0}, "mean_difference": -0.47, "mean_absolute_difference_as_percent_of_the_mean_size": 6.7, "mean_absolute_difference_in_changes_between_members_as_percent_of_their_mean_size": 5.3}, "ωB97M-V against r²SCAN+rVV10": {"on_each_member's_sign": {"agree": 2, "disagree": 0}, "on_each_pair's_order": {"agree": 1, "disagree": 0}, "mean_difference": 0.15, "mean_absolute_difference_as_percent_of_the_mean_size": 2.1, "mean_absolute_difference_in_changes_between_members_as_percent_of_their_mean_size": 5.3}, "RPBE against r²SCAN+rVV10": {"on_each_member's_sign": {"agree": 2, "disagree": 0}, "on_each_pair's_order": {"agree": 1, "disagree": 0}, "mean_difference": -1.5, "mean_absolute_difference_as_percent_of_the_mean_size": 21.5, "mean_absolute_difference_in_changes_between_members_as_percent_of_their_mean_size": 19.7}}}, {"quantity": "the energy of the whole removal from the bulk crystal, in eV", "methods_and_checks": ["A model of a step in thermal atomic layer etching. Materials and reagents are varied systematically, so this pair needn't be a known or workable etch. Each value is the energy of its equation's right side less the left, so a large positive one is a very unfavourable step. What isn't in square brackets is a gas. Each gas is the one written molecule, though some would condense or form dimers, as those of Al and Ga do strongly. Plane-wave PAW DFT, with no zero-point terms. Learned potentials proposed the structures, r²SCAN+rVV10 converged them, and any other method is a single point on those. RPBE has no dispersion term, so can put a state that dispersion binds, as it does a large adsorbed molecule, far too high. This sort missed our check against the temperatures at which chlorosilanes and TiCl₄ begin to etch fluoride powders, which tests only an order. Over 17 cases, the energy of an atom's whole removal from one flat face in r²SCAN+rVV10 put 28 of 38 like pairs (74%) in the measured order, where the mark was 75% and chance gives 50%. Those cases rest on seven slabs, and no other ligand or sort of surface was tested. With two or more ligands on the atom, one search alone can miss a far lower form. "], "members": [{"member": "1", "note": "[Ba's share of the crystal] + H(Me₂amd) → BaF(Me₂amd) + HF.", "r²SCAN+rVV10": 4.68, "HSE06-D3(BJ)": 4.6, "rev-vdW-DF2": 4.33, "RPBE": 3.54, "ωB97M-V": 4.76}, {"member": "2", "note": "[Ba's share of the crystal] + 2 H(Me₂amd) → Ba(Me₂amd)₂ + 2 HF.", "r²SCAN+rVV10": 5.45, "HSE06-D3(BJ)": 5.29, "rev-vdW-DF2": 5.12, "RPBE": 4.44, "ωB97M-V": 5.47}], "agreement": {"margin": 0.03, "all methods but RPBE": {"on_each_member's_sign": {"agree": 2, "disagree": 0}, "on_each_pair's_order": {"agree": 1, "disagree": 0}}, "all methods": {"on_each_member's_sign": {"agree": 2, "disagree": 0}, "on_each_pair's_order": {"agree": 1, "disagree": 0}}, "HSE06-D3(BJ) against r²SCAN+rVV10": {"on_each_member's_sign": {"agree": 2, "disagree": 0}, "on_each_pair's_order": {"agree": 1, "disagree": 0}, "mean_difference": -0.12, "mean_absolute_difference_as_percent_of_the_mean_size": 2.4, "mean_absolute_difference_in_changes_between_members_as_percent_of_their_mean_size": 10.4}, "rev-vdW-DF2 against r²SCAN+rVV10": {"on_each_member's_sign": {"agree": 2, "disagree": 0}, "on_each_pair's_order": {"agree": 1, "disagree": 0}, "mean_difference": -0.34, "mean_absolute_difference_as_percent_of_the_mean_size": 6.7, "mean_absolute_difference_in_changes_between_members_as_percent_of_their_mean_size": 2.6}, "ωB97M-V against r²SCAN+rVV10": {"on_each_member's_sign": {"agree": 2, "disagree": 0}, "on_each_pair's_order": {"agree": 1, "disagree": 0}, "mean_difference": 0.05, "mean_absolute_difference_as_percent_of_the_mean_size": 1.0, "mean_absolute_difference_in_changes_between_members_as_percent_of_their_mean_size": 7.8}, "RPBE against r²SCAN+rVV10": {"on_each_member's_sign": {"agree": 2, "disagree": 0}, "on_each_pair's_order": {"agree": 1, "disagree": 0}, "mean_difference": -1.07, "mean_absolute_difference_as_percent_of_the_mean_size": 21.2, "mean_absolute_difference_in_changes_between_members_as_percent_of_their_mean_size": 16.9}}}]}